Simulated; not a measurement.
{"material": "amorphous Ta₂O₅", "defect": "H in place of O", "method": "These results are calculated by density functional theory, in the hybrid HSE06 unless a key names another functional. The film is modelled by 6 periodic cells, with no surface, which were chosen from 8 for a low energy and a wide gap. First the learned potential PET-MAD-S 1.6 quenched them from the melt at about 70 K/ps, with springs to keep hot anions from pairing. r²SCAN then aged each by keeping whichever of over 100 local disturbances lowered it, and r²SCAN+rVV10 relaxed it to zero stress. Plain r²SCAN then relaxed its atoms once more. Each site is a random O atom of a cell. The film only relaxes about the defect, and isn't melted or annealed with it, so an impurity that was there during growth may be bonded otherwise. Our plane-wave PAW DFT code relaxed each charge at fixed volume and spin, first in r²SCAN (500 eV) from distorted starts and from the neighbouring charges' structures, and then in HSE06 (450 eV) from the best of those, at Γ. Spin–orbit coupling and zero-point motion are left out. Charged cells have Kumagai and Oba's correction, and vertical levels that of Gake et al., both in our own code, with the film's dielectric constants from perturbation theory in r²SCAN, at Γ in one to three of its cells.", "known_error": "In our tests, mostly on vacancies, H and main-group guests in oxides and nitrides, a site's thermodynamic level in HSE06 moved by 0.05 eV in VASP at the same structures (root mean square), by 0.2 in a cell four times as large, and by 0.2 with 60% more starts, which moved a mean of six sites by 0.1. Most hardly moved, and a few by 1 eV or more. Those starts moved HSE06's vertical levels by 0.4 eV, and formation energies in both HSE06 and r²SCAN by 0.2, apart from two sites in Si₃N₄. Where we compared them, HSE06's gaps of such cells lay from about 1.5 eV under measured ones (SiO₂ and AlN) to about 1 over (Nb₂O₅), so whether a level near an edge is in a real film's gap isn't settled.", "check_against_measurements": "In HSE06, eleven vertical levels in amorphous oxides were 0.9 eV from measured absorption, photoemission and detrapping energies (root mean square), which misses our bar of 0.6, though an absorption also has the attraction that these leave out. The error in a change was 1.2 eV, against 2.1 for predicting none. HSE06's thermodynamic levels in two silicate glasses failed against redox potentials in melts: under 80% of pairs were in order, and changes were worse than predicting none. A melt compensates each charge and these cells don't, and the errors follow the defect's charge, by about 1 eV for each unit.", "definitions": "A level is the Fermi level at which two relaxed charges are equal in energy, whatever barrier lies between them. A vertical level keeps the atoms of its first charge, and has no attraction between electron and hole. Each method's edges are its own highest filled and lowest empty levels of the same cell with nothing added. They can be tail states, and they and the film's own traps can lie on the miscoordinated atoms that a fast quench leaves. U is the level at which a charge gains an electron less that at which it loses one. It is given only at sites where every carrier is on or beside the defect, so its mean needn't be the difference of the mean levels. A carrier counts as spread if under about half of it lies in a sphere of 15 atoms' volume. So small a cell can't hold a shallow, hydrogen-like state. A state with no unpaired electron is spin-restricted. Each method has its own state of each charge, which is the lowest that it found, except that one with a spread carrier has to be 0.7 eV lower to count, and one with a carrier trapped elsewhere 0.5 eV. Charges that weren't tried can be lower, as the film itself can trap further carriers. A bond is any contact within 0.45 Å of the covalent radii's sum that no third atom bridges at over 80°. Formation energies have the Fermi level at the method's own valence edge, and exchange atoms with H₂ molecules and O₂ molecules. They leave out what the glass itself gained, where undoing the defect shows a gain. An atom's spin or share is that in its Voronoi cell.", "charges_tried": ["+1", "0", "−1"], "site": "5 of 6", "place_angstrom": [9.81, 6.3, 5.38], "bonds_of_the_O_that_was_there_in_r2scan": "Ta at 1.99, Ta at 2.05, Ta at 2.11 Å", "the_host_cells_atoms_by_number_of_bonds_in_r2scan": {"O": {"2": 46, "3": 28, "4": 1}, "Ta": {"5": 4, "6": 22, "7": 4}}, "structure_before_relaxing_made_from_the_r2scan_host": {"lattice_angstrom": [[11.188, -0.169, 0.145], [-0.169, 11.082, -0.002], [0.145, -0.003, 11.201]], "positions_angstrom": {"O1": [6.1, 0.51, 3.44], "O2": [3.11, 2.19, 7.35], "O3": [4.38, 4.87, 0.02], "O4": [6.13, 5.09, 5.58], "O5": [0.82, 10.47, 2.0], "O6": [4.6, 9.61, 4.82], "O7": [9.09, 10.78, 1.97], "O8": [0.57, 0.98, 8.39], "O9": [0.73, 4.13, 7.54], "O10": [9.71, 7.68, 3.4], "O11": [3.5, 2.63, 1.59], "O12": [9.59, 8.35, 9.29], "O13": [4.01, 9.97, 1.25], "O14": [8.76, 10.92, 9.41], "O15": [4.6, 9.09, 10.07], "O16": [3.33, 5.51, 2.93], "O17": [3.1, 0.1, 9.02], "O18": [5.71, 1.5, 1.23], "O19": [4.59, 2.23, 10.13], "O20": [6.05, 4.83, 8.09], "O21": [6.39, 0.8, 9.21], "O22": [9.71, 0.14, 6.88], "O23": [10.11, 3.0, 6.06], "O24": [3.86, 6.84, 5.2], "O25": [0.37, 4.98, 4.87], "O26": [10.15, 3.55, 3.37], "O27": [6.95, 10.17, 12.5], "O28": [2.79, 3.98, 9.33], "O29": [-0.03, 6.55, 7.56], "O30": [8.14, 2.35, 8.05], "O31": [9.14, 8.61, 0.85], "O32": [0.93, 9.66, 8.52], "O33": [7.57, 3.11, 5.21], "O34": [7.09, 9.66, 7.77], "O35": [0.01, 6.6, 10.35], "O36": [0.49, 1.55, 3.14], "O37": [0.89, 6.17, 2.88], "O38": [8.79, 1.08, 3.94], "O39": [1.52, 7.44, 5.15], "O40": [5.89, 5.18, 2.36], "O41": [2.36, 9.25, 3.44], "O42": [8.45, 7.59, 7.0], "O43": [1.82, 1.86, 10.88], "O44": [2.09, 7.64, 9.39], "O45": [1.74, 10.23, 5.74], "O46": [2.69, 7.3, 1.06], "O47": [7.92, 6.28, 9.79], "O48": [4.79, 10.83, 7.16], "O49": [7.19, 0.45, 6.14], "O50": [6.9, 3.79, 10.48], "O51": [0.43, 8.21, 1.3], "O52": [1.65, 4.66, 0.56], "O53": [2.71, 4.32, 5.5], "O54": [5.72, 6.98, 11.16], "O55": [10.16, 5.57, 1.59], "O56": [7.99, 1.14, 0.3], "O57": [3.09, 0.8, 3.71], "O58": [7.5, 2.82, 2.52], "O59": [0.53, 1.07, 5.44], "O60": [8.24, 5.35, 3.58], "O61": [7.25, 9.03, 10.39], "O62": [5.06, 3.07, 3.88], "O63": [3.33, 8.65, 7.23], "O64": [7.87, 9.23, 5.02], "O65": [10.68, -0.37, -0.19], "O66": [5.18, 7.85, 2.11], "O67": [5.91, 7.12, 8.54], "O68": [3.61, 5.64, 7.52], "O69": [5.64, 2.48, 7.24], "O70": [10.62, 9.77, 4.23], "O71": [2.04, 9.85, 10.88], "O72": [10.64, 8.9, 6.71], "O73": [8.71, 4.79, 7.34], "O74": [5.92, 7.94, 6.22], "Ta75": [8.67, 10.23, 11.2], "Ta76": [4.54, 1.67, 2.87], "Ta77": [6.48, 2.0, 10.72], "Ta78": [6.83, 4.14, 3.71], "Ta79": [2.9, 3.38, -0.1], "Ta80": [3.0, 8.69, 5.35], "Ta81": [2.57, 3.99, 7.44], "Ta82": [1.21, 0.3, 10.06], "Ta83": [7.77, 7.99, 8.67], "Ta84": [10.18, 5.46, 3.55], "Ta85": [0.65, 6.26, 0.85], "Ta86": [8.11, 0.46, 7.83], "Ta87": [3.06, 9.19, 9.05], "Ta88": [5.53, 8.94, 0.55], "Ta89": [11.35, 10.69, 7.07], "Ta90": [5.21, 6.3, 6.72], "Ta91": [6.24, 5.57, 9.9], "Ta92": [4.51, 6.12, 1.58], "Ta93": [7.18, 3.6, 6.96], "Ta94": [10.26, 9.18, 2.29], "Ta95": [4.57, 1.22, 8.19], "Ta96": [10.3, 2.02, 4.45], "Ta97": [7.61, 0.88, 2.38], "Ta98": [10.47, 4.8, 6.7], "Ta99": [0.14, 7.77, 8.89], "Ta100": [9.44, 8.26, 5.37], "Ta101": [1.36, 0.01, 3.9], "Ta102": [2.2, 5.79, 4.43], "Ta103": [6.16, 9.85, 5.91], "Ta104": [2.3, 9.15, 1.49], "H105": [9.81, 6.3, 5.38]}}, "gap_in_hse06_ev": 4.89, "gap_in_r2scan_ev": 3.77, "levels": [{"charges": "+1/0", "above_valence_edge_in_hse06_ev": 4.51, "below_conduction_edge_in_hse06_ev": 0.38, "above_valence_edge_in_r2scan_ev": 3.67, "notes_on_hse06": ["Here the spin changes on the atoms beside the H, and hardly on the H itself."]}, {"charges": "0/−1", "above_valence_edge_in_hse06_ev": 4.06, "below_conduction_edge_in_hse06_ev": 0.83, "above_valence_edge_in_r2scan_ev": 3.28, "notes_on_hse06": ["Here the spin changes on the atoms beside the H, and hardly on the H itself."]}, {"charges": "+1/−1", "above_valence_edge_in_hse06_ev": 4.28, "below_conduction_edge_in_hse06_ev": 0.61, "above_valence_edge_in_r2scan_ev": 3.47}], "vertical_levels": [{"from_charge": "0", "to_charge": "+1", "above_valence_edge_in_hse06_ev": 3.17, "below_conduction_edge_in_hse06_ev": 1.72}, {"from_charge": "−1", "to_charge": "0", "above_valence_edge_in_hse06_ev": 2.93, "below_conduction_edge_in_hse06_ev": 1.95}], "u_by_charge_in_hse06_ev": {"0": -0.45}, "states_in_hse06": [{"charge": "+1", "unpaired_electrons": 0, "lowest_of_the_charges_tried_at_fermi_levels": "below 4.28 eV", "formation_energy_in_hse06_ev": 0.18, "formation_energy_in_r2scan_ev": 1.2, "correction_included_in_hse06_ev": 0.01, "bonds_of_the_added_H": "Ta at 1.79, Ta at 2.01 Å", "unpaired_electrons_tried_in_either_method": [0], "starts": {"HSE06": 1, "r²SCAN": 8}, "largest_force_ev_per_angstrom": 0.042, "relaxed_positions_of_atoms_that_moved_over_0.15_angstrom": {"O3": [4.24, 4.78, 0.24], "O9": [0.66, 4.01, 7.91], "O16": [3.33, 5.56, 3.08], "O23": [10.31, 2.94, 6.04], "O25": [-0.1, 5.53, 5.09], "O26": [10.23, 3.69, 3.47], "O39": [1.48, 7.57, 5.09], "O52": [1.52, 4.57, 0.62], "O53": [2.18, 4.43, 5.64], "O60": [8.16, 5.36, 3.72], "Ta81": [2.52, 3.99, 7.58], "Ta84": [9.99, 5.64, 3.57], "Ta91": [6.39, 5.6, 9.89], "Ta98": [10.54, 4.59, 6.9], "Ta100": [9.38, 8.41, 5.28], "Ta102": [2.07, 5.89, 4.49], "H105": [9.27, 6.62, 5.17]}}, {"charge": "0", "unpaired_electrons": 1, "carriers": "on or beside the defect", "formation_energy_in_hse06_ev": 4.68, "formation_energy_in_r2scan_ev": 4.87, "bonds_of_the_added_H": "Ta at 1.91, Ta at 1.93, Ta at 2.44 Å", "atoms_with_most_spin": [{"atom": "Ta84", "spin": 0.38, "from_the_added_atom_angstrom": 1.9, "bonds": "H at 1.93, O at 1.94, O at 1.98, O at 2.05, O at 2.06, O at 2.10, O at 2.12 Å"}, {"atom": "Ta98", "spin": 0.15, "from_the_added_atom_angstrom": 2.4, "bonds": "O at 1.89, O at 1.89, O at 1.92, O at 1.94, O at 2.03, H at 2.44 Å"}, {"atom": "H105", "spin": 0.1}], "other_minima": [{"uncorrected_energy_over_this_in_hse06_ev": 0.19, "unpaired_electrons": 1}], "unpaired_electrons_tried_in_either_method": [1], "starts": {"HSE06": 2, "r²SCAN": 8}, "largest_force_ev_per_angstrom": 0.033, "relaxed_positions_of_atoms_that_moved_over_0.15_angstrom": {"O25": [0.27, 5.39, 5.13], "O26": [10.26, 3.63, 3.54], "O37": [0.9, 6.01, 2.94], "O39": [1.54, 7.55, 5.05], "O53": [2.55, 4.34, 5.5], "O55": [10.06, 5.51, 1.71], "O60": [8.19, 5.41, 3.78], "Ta84": [10.12, 5.59, 3.77], "Ta85": [0.51, 6.16, 0.97], "Ta98": [10.44, 4.65, 6.79], "H105": [9.55, 6.46, 5.4]}}, {"charge": "−1", "unpaired_electrons": 0, "carriers": "on or beside the defect", "lowest_of_the_charges_tried_at_fermi_levels": "above 4.28 eV", "formation_energy_in_hse06_ev": 8.74, "formation_energy_in_r2scan_ev": 8.14, "correction_included_in_hse06_ev": 0.1, "bonds_of_the_added_H": "Ta at 1.81, Ta at 1.85 Å", "other_minima": [{"uncorrected_energy_over_this_in_hse06_ev": 0.17, "unpaired_electrons": 0}, {"uncorrected_energy_over_this_in_hse06_ev": 0.47, "unpaired_electrons": 2, "carriers": "some trapped elsewhere in the film"}], "unpaired_electrons_tried_in_either_method": [0, 2], "starts": {"HSE06": 3, "r²SCAN": 14}, "largest_force_ev_per_angstrom": 0.026, "relaxed_positions_of_atoms_that_moved_over_0.15_angstrom": {"O23": [10.17, 2.91, 6.17], "O25": [0.28, 5.45, 5.19], "O26": [10.21, 3.69, 3.63], "O29": [-0.18, 6.48, 7.68], "O37": [0.85, 6.04, 2.98], "O39": [1.55, 7.6, 5.03], "O46": [2.82, 7.37, 1.12], "O55": [10.01, 5.56, 1.75], "O60": [8.13, 5.5, 3.65], "O73": [8.62, 4.74, 7.51], "Ta84": [10.05, 5.71, 3.88], "Ta85": [0.44, 6.18, 1.03], "Ta98": [10.38, 4.68, 6.82], "H105": [9.26, 5.18, 5.43]}}]}